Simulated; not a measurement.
{"formula": "Y2Co2Te", "space_group": "P6_3/mmc", "property": "magnetic moments under pressure", "method": {"name": "r²SCAN, from cells of slightly less and more volume with the shape and atoms relaxed, at 0 K", "program": "dft", "known_error": "In our tests of r²SCAN on three strongly magnetic metals, the net moment's fall with pressure was within 12% of the measured one in two of them, but three times too small in YFe₂, and in 29 crystals whose d ln m/d ln V was 1 or more, another meta-GGA found no magnetic order in half, and typically differed by a factor of two in the rest."}, "notes": ["The values leave out spin–orbit coupling.", "The remaining notes are on the crystal's structure and ground state.", "r²SCAN can give a metal moments that are too large, or that the real one lacks, and can choose the wrong order."], "caution": "The crystal's structure or ground state is in some doubt; see the notes after the results.", "structure": {"cell": {"a": 3.988, "c": 16.23}, "sites": [["Y", "4e", 0, 0, 0.1169], ["Co", "4f", "1/3", "2/3", 0.5055], ["Te", "2c", "1/3", "2/3", 0.25]], "relaxed_in": "r²SCAN", "starting_structure": "a calculated one, made by putting other elements into a structure from the Materials Project or the Crystallography Open Database and relaxing it with the learned potential PET-OMat"}, "values": {"log_moment_slope_with_log_volume": 0.82, "hydrostatic_bulk_modulus_GPa": 81.8}, "ground_state": {"method": "r²SCAN", "program": "dft", "energy_above_hull_meV_per_atom": 0, "magnetic_order": "antiferromagnetic", "kind_of_order_is_decided_in_this_method": false}, "notes_on_the_results": {"notes": ["With 2% less and more volume (steps of 0.02 in ln V), and the shape and atoms relaxed, in the same magnetic order, the pressure changes by +1.71 and −1.56 GPa, which is a bulk modulus of 81.8 GPa. Each 1% of volume changes a by 0.35% and c by 0.30%.", "The integral of the spin density's size, which is 0.88 μB per atom, changes by −1.66% when squeezed and by +1.62% when stretched, so d ln m/d ln V is 0.82.", "The remaining notes are on the crystal's structure and ground state.", "The magnetic order is undecided, since the lowest states are too close to rank with confidence."]}, "run_times": {"this_property": ["r²SCAN relaxation in a fixed cell, 7 runs (10 atoms, 441 k-points, spin-polarised): from 13 s (1 step) to 42 s (3 steps) on 16 vCPUs, summing to 2.4 min."]}}